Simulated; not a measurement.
{"formula": "C20H10O2", "space_group": "C2/c", "property": "spin–orbit splittings at the band edges", "method": {"name": "r²SCAN with spin–orbit coupling", "program": "dft", "known_error": "In our tests on 11 semiconductors with no atom heavier than tellurium, r²SCAN's split-off energies were typically 5% under the measured ones (in Carrier and Wei, arXiv:cond-mat/0403409), while its gaps are usually too narrow, and its spin splittings have had only one test against measurement (Sakano et al., arXiv:1205.3005)."}, "notes": ["The bands, and so the gap, were made self-consistent with spin–orbit coupling, with no atom moved.", "The crystal has an inversion, which with time reversal keeps every level twofold, so no band's spins are split.", "Coordinates of k are in the reciprocal axes of the conventional cell."], "caution": "The crystal's structure or ground state is in some doubt; see the notes after the results.", "structure": {"cell": {"a": 15.693, "b": 4.883, "c": 15.862, "beta": 90.29}, "sites": [["C", "8f", 0.0712, 0.1199, 0.3773], ["C", "8f", 0.1057, 0.3228, 0.3243], ["C", "8f", 0.1085, 0.4167, 0.582], ["C", "8f", 0.1256, 0.033, 0.9268], ["C", "8f", 0.1443, 0.3838, 0.0292], ["C", "8f", 0.1612, 0.2551, 0.631], ["C", "8f", 0.1919, 0.3723, 0.3203], ["C", "8f", 0.2144, 0.0101, 0.423], ["C", "8f", 0.2312, 0.3493, 0.0268], ["C", "8f", 0.2488, 0.2144, 0.3695], ["H", "8f", 0.003, 0.0884, 0.3813], ["H", "8f", 0.04, 0.3895, 0.5819], ["H", "8f", 0.0627, 0.4463, 0.2864], ["H", "8f", 0.1339, 0.0999, 0.6719], ["H", "8f", 0.2168, 0.5312, 0.2797], ["O", "8f", 0.091, 0.2258, 0.98]], "relaxed_in": "r²SCAN+rVV10", "starting_structure": "a measured one from the Crystallography Open Database"}, "values": {"r²SCAN_gap_without_the_coupling_eV": 1.99, "r²SCAN_gap_with_the_coupling_eV": 1.99, "valence_top_at": "zone-boundary point k = (0.5, 0.5, −0.5)", "conduction_bottom_at": "zone-boundary point k = (0.5, 0.5, −0.5)", "valence_spin_splitting_meV": 0, "valence_spin_splitting_coefficient_α_eV_Å": 0, "conduction_spin_splitting_meV": 0, "conduction_spin_splitting_coefficient_α_eV_Å": 0}, "ground_state": {"method": "r²SCAN+rVV10", "program": "dft", "energy_above_hull_meV_per_atom": 206, "magnetic_order": "none"}, "notes_on_the_results": {"notes": ["Without the coupling, neither edge is a threefold level that lies clear of the other bands, so no split-off energy is given.", "The remaining notes are on the crystal's structure and ground state.", "Its volume ends 5% smaller than in the measured structure from which it began. The calculation leaves out thermal and zero-point expansion.", "In our tests on crystals of molecules, so narrow a gap in r²SCAN+rVV10 was typically 25 to 40% narrower than HSE06's, which may itself be too narrow."]}, "run_times": {"this_property": ["r²SCAN single point, 2 runs (64 atoms): 9 s (25 k-points) and 17 s (80 k-points) on 16 vCPUs.", "r²SCAN single point with band energies, 2 runs (64 atoms, 25 k-points): 10 s (bands at 8 k-points) and 20 s (bands at 35 k-points) on 16 vCPUs (AMD EPYC).", "r²SCAN+SOC single point with band energies (64 atoms, 25 k-points, with a search for the band edges over many further k-points): 30 s on 16 vCPUs (AMD EPYC).", "Together these used 23 vCPU-minutes."]}}